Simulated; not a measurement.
{"material": "amorphous Ge₃₂As₂₈Se₄₀", "nominal_atomic_percent": {"As": 28.0, "Ge": 32.0, "Se": 40.0}, "how_its_cells_were_made": "A learned potential (a NEP) cooled 6 melts of about 100 atoms (starting temperature 1200 K) at 0.7 K/ps, under 0.3 GPa, and another, PET-MAD, annealed them. VASP, in r²SCAN+rVV10 without spin, then relaxed each glass's atoms and volume at 0 K. The melts were cooled under a load, which was chosen to bring six trial glasses near their measured densities. So fast a quench leaves more disorder than a real glass has, and the composition may really crystallise or unmix.", "cell": "Number 5 of 6. One cell's values scatter about the glass's.", "atoms_in_the_cell": {"As": 28, "Ge": 32, "Se": 40}, "structure": {"method": "A learned potential's quench, last relaxed in r²SCAN+rVV10 by our DFT code.", "cubic_cell_side_angstrom": 13.997, "positions_angstrom": {"As": [[11.79, 2.06, 11.95], [1.66, 1.63, 3.04], [0.78, 3.18, 13.62], [3.08, 12.49, 1.94], [6.66, 6.37, 2.29], [10.02, 11.8, 8.72], [8.9, 12.15, 2.95], [7.99, 8.17, 3.35], [1.74, 13.75, 7.75], [13.86, 3.31, 11.33], [0.8, 13.01, 14.0], [8.86, 13.57, 10.0], [7.85, 0.22, 6.12], [6.56, 12.67, 3.57], [12.72, 0.22, 0.78], [0.33, 5.45, 0.38], [10.88, 9.48, 5.34], [8.48, 1.32, 8.26], [3.74, 11.52, 6.11], [3.21, 13.9, 3.98], [10.68, 1.43, 7.06], [2.19, 8.72, 8.22], [6.77, 12.12, 9.97], [12.43, 2.59, 0.3], [4.16, 10.23, 8.17], [9.46, 11.57, 5.41], [2.31, 0.39, 12.63], [2.79, 7.62, 4.26]], "Ge": [[3.05, 3.61, 5.7], [0.89, 1.18, 10.78], [11.47, 10.51, 13.84], [9.89, 8.03, 1.8], [4.88, 6.36, 4.01], [11.35, 10.54, 10.48], [9.83, 1.28, 1.02], [6.62, 5.2, 12.26], [2.62, 6.12, 13.81], [6.5, 2.06, 5.13], [11.2, 6.17, 11.76], [3.21, 7.11, 6.63], [6.12, 12.39, 6.03], [6.89, 1.64, 13.93], [4.17, 7.36, 10.6], [4.03, 3.37, 11.69], [11.6, 9.31, 3.03], [9.61, 7.35, 5.12], [0.49, 11.14, 12.4], [12.73, 10.1, 7.25], [12.4, 6.04, 3.05], [11.69, 13.34, 7.87], [5.39, 0.83, 3.24], [3.55, 9.95, 4.23], [3.31, 12.35, 9.11], [5.48, 7.99, 0.71], [13.75, 13.57, 9.28], [3.46, 12.49, 11.53], [10.43, 4.38, 9.01], [5.02, 11.09, 2.59], [10.43, 7.95, 9.04], [7.32, 4.73, 7.24]], "Se": [[0.85, 9.27, 6.28], [7.91, 3.96, 4.96], [4.8, 1.21, 0.99], [5.22, 5.07, 10.17], [8.73, 6.92, 7.26], [12.19, 2.74, 8.41], [5.36, 13.57, 8.67], [13.63, 0.33, 3.03], [2.13, 5.12, 7.28], [8.15, 3.15, 1.2], [9.52, 9.16, 13.77], [4.8, 2.4, 6.81], [8.28, 13.75, 13.85], [2.38, 1.73, 9.0], [13.35, 9.2, 13.17], [10.15, 3.8, 11.56], [5.62, 6.69, 6.29], [6.36, 2.37, 11.72], [2.75, 10.42, 12.42], [1.66, 10.88, 3.04], [11.91, 11.4, 2.01], [5.77, 12.59, 12.14], [6.37, 10.19, 0.92], [13.59, 8.09, 2.88], [5.96, 7.86, 12.37], [9.03, 6.93, 10.8], [10.72, 5.84, 1.37], [0.25, 4.63, 2.66], [1.06, 2.39, 5.26], [12.88, 12.28, 6.09], [11.37, 5.7, 5.15], [3.95, 4.19, 3.58], [11.04, 12.22, 12.32], [4.48, 4.62, 13.93], [7.48, 10.43, 6.23], [9.78, 0.32, 3.36], [2.05, 6.6, 11.58], [3.14, 8.08, 1.07], [12.2, 6.18, 9.33], [13.83, 11.22, 9.97]]}}, "density": {"method": "The volume that VASP's r²SCAN+rVV10 gave after the learned potential's quench.", "known_error": "It was about 4% under the measured density in 32 chalcogenide glasses and films.", "g_per_cm3": 4.59}, "thermal_conductivity": {"method": "Calculated by the harmonic theory of Allen and Feldman, in r²SCAN+rVV10 without spin, by our plane-wave PAW DFT code. That relaxed the cell's atoms again at its volume, to 0.003 eV/Å, and found its force constants by perturbation theory, at 300 eV and Γ. They were interpolated to 4×4×4 wavevectors, with the long-ranged forces of the Born charges. A mode's diffusivity sums its couplings to the others by the heat flux, and we gave that sum's delta function a Gaussian's standard deviation of 0.43 meV, which is four spacings of the lower half of the modes. The modes have Bose–Einstein statistics, and the structure is frozen at every temperature. Anharmonicity, the long free paths of sound waves, any electrons' heat and a film's interfaces are left out.", "known_error": "It usually reads low, and it failed its check on changes. For about 35 chalcogenide glasses and films at room temperature, it gave a median of about 0.75 of the measured value, and 0.6 to 1.15 for eight in ten. Most bulk selenides read about 0.7, as did Ge₂Sb₂Te₅, the best-measured film, while one laboratory's films and two Te-rich glasses mostly read high. It followed the changes among bulk Ge–Ga–Se glasses, but among like tellurides it did worse than assuming none. Other temperatures are unchecked, and many such glasses soften or crystallise below 600 K.", "at_300_k_w_per_m_k": 0.156, "along_x_y_and_z_at_300_k_w_per_m_k": [0.169, 0.163, 0.136], "by_temperature_w_per_m_k": {"100 K": 0.138, "150 K": 0.148, "200 K": 0.153, "250 K": 0.155, "300 K": 0.156, "400 K": 0.158, "500 K": 0.158, "600 K": 0.159}}, "dielectric_response": {"method": "Perturbation theory in r²SCAN+rVV10 by our DFT code, on one shifted k-point, with the ions' part from the harmonic modes at Γ. One soft mode can dominate that part in a cell.", "known_error": "These weren't checked against measurements, and defect levels in a quenched cell's gap can inflate them. In 99 chalcogenide cells the electronic constant was a median 6% above that of a method in VASP, and the static one 9%.", "electronic_dielectric_constant": 10.1, "static_dielectric_constant": 14.6, "mean_born_charges_e": {"As": 0.12, "Ge": 1.99, "Se": -1.67}}, "run_times": ["r²SCAN+rVV10 relaxation, perturbation theory with a field and Allen–Feldman sums in our DFT code (100 atoms): 1,007 s on 16 vCPUs (AMD EPYC)."]}